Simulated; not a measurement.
{"formula": "La3RhO7", "space_group": "Cmcm", "property": "magnetocrystalline anisotropy and orbital moments", "method": {"name": "r²SCAN with spin–orbit coupling, by second variation with a local stand-in for r²SCAN's exchange–correlation kernel in the spins' response", "program": "dft", "known_error": "On insulators with first-row d³ or high-spin d⁵ ions in our tests, it missed the measured anisotropy by up to 0.35 meV per magnetic atom."}, "notes": ["These values belong to the calculated collinear order, which may well not be the real one, and another order would have others.", "The finest k-mesh has 1,440 points, with 174 empty bands and a smearing of 0.1 eV.", "An element's sites are numbered as they come in the structure.", "The remaining notes are on the crystal's structure and ground state.", "r²SCAN can choose the wrong magnetic order, or give one to a crystal that really has none."], "caution": "Some of these results are doubtful; see the notes after them.", "structure": {"cell": {"a": 11.258, "b": 7.385, "c": 7.602}, "sites": [["La", "4a", 0, 0, 0], ["La", "8g", 0.2175, 0.3219, 0.25], ["Rh", "4b", 0, 0.5, 0], ["O", "4c", 0, 0.4095, 0.25], ["O", "8g", 0.13, 0.0328, 0.25], ["O", "16h", 0.1247, 0.3202, 0.544]], "relaxed_in": "r²SCAN", "starting_structure": "a guess, made by putting other elements into another crystal's structure, and relaxing or resizing it with learned potentials"}, "values": {"anisotropy_constant_MJ_per_m3": null}, "ground_state": {"method": "r²SCAN", "program": "dft", "energy_above_hull_meV_per_atom": 23, "magnetic_order": "ferromagnetic", "kind_of_order_is_decided_in_this_method": false}, "notes_on_the_results": {"notes": ["None of the figures below is given as a value, since r²SCAN loses the gap that the crystal has in its ground state.", "Spin–orbit coupling is added to the collinear state by second variation. In r²SCAN the spin moments within atomic spheres are Rh 0.89, O1 0.09, O3 0.17 μB. The net spin moment gives μ₀M = 0.15 T.", "The easiest direction comes out as a. Spins along c cost 0.014 meV per magnetic atom more, and along b, the hardest, 3.766. The barrier between the first two is K = 0.014 MJ/m³, to within about 0.061 from the k-points and their smearing.", "Orbital moments within atomic spheres, in second variation, with the spins along a and then along c, and positive where parallel to the atom's spin: Rh 0.086 and 0.075; O1 0.001 and 0.012; O3 0.010 and 0.007 μB.", "The remaining notes are on the crystal's structure and ground state.", "The magnetic order is undecided, since the lowest states are too close to rank with confidence.", "Without a U, the gap in r²SCAN of a compound with moments on an open d shell can be several times too narrow.", "The ground state leaves out spin–orbit coupling, which is strong on Rh, and can change or remove the moments, and with them the order and any gap."]}, "run_times": {"this_property": ["r²SCAN single point with force-theorem magnetic anisotropy, 2 runs (22 atoms, 180 k-points, spin-polarised): 88 s and 4.8 min (1,440-point k-mesh for the non-self-consistent bands) on 16 vCPUs (AMD EPYC).", "pymatgen, Ewald sums of magnetic dipoles: 1 s on 4 vCPUs (AMD EPYC).", "Together these used 1.7 vCPU-hours."]}}